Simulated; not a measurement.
{"formula": "Rb4NbO4", "space_group": "I-4", "property": "a calculation that gave no result", "of": {"calculation": "the spins' linear response", "settings": {"transition": "Curie", "functional": "r2SCAN"}}, "method": {"name": "the spins' linear response, for the crystal as relaxed in r²SCAN+rVV10", "program": "dft"}, "notes": ["The remaining notes are on the crystal's structure and ground state.", "Without a U, r²SCAN+rVV10 can turn an insulating oxide or halide with moments into a metal."], "caution": "The crystal's structure or ground state is in some doubt; see the notes after the results.", "structure": {"cell": {"a": 9.432, "c": 5.95}, "sites": [["Rb", "8g", 0.1228, 0.267, 0.4612], ["Nb", "2a", 0, 0, 0], ["O", "8g", 0.0789, 0.8597, 0.1808]], "relaxed_in": "r²SCAN+rVV10", "starting_structure": "a calculated one, made by putting other elements into a structure from the Materials Project or the Crystallography Open Database and relaxing it with the learned potential PET-OMat"}, "ground_state": {"method": "r²SCAN+rVV10", "program": "dft", "energy_above_hull_meV_per_atom": 91, "magnetic_order": "ferromagnetic", "kind_of_order_is_decided_in_this_method": false}, "notes_on_the_results": {"notes": ["The calculation in r²SCAN gave no ordering temperature. The response couldn't be completed, as happens where a moment dies on the finer mesh or the state is unstable, so there are no values.", "The remaining notes are on the crystal's structure and ground state.", "The magnetic order is undecided, since no order with opposed spins was tried. DFT often gives a metal weak moments that the real one lacks, so this one's may not be real."]}, "run_times": {"this_calculation": ["r²SCAN single point (9 atoms, 81 k-points, spin-polarised, light settings): 9 s on 4 vCPUs (Intel Xeon).", "r²SCAN single point with exchange couplings, stopped by an error (9 atoms, 360 k-points, spin-polarised): 51 s on 16 vCPUs (AMD EPYC).", "Together these used 14 vCPU-minutes."]}}